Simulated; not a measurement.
{"formula": "TiCu2P", "space_group": "I4_1/amd", "property": "electric field gradients and quadrupole couplings", "method": {"name": "r²SCAN", "program": "dft", "known_error": "In our tests on 74 crystals, 83 quadrupole couplings of various elements lay typically 10% from the measured ones, and within 25% four times in five, though small ones can be far off."}, "notes": ["The gradients are for atoms at rest. Vzz is the tensor's principal value of largest size. A coupling is the size of eQVzz/h, for the isotope's tabulated quadrupole moment Q (Stone, IAEA, INDC(NDS)-0833, 2021). A site's number counts its element's sites in the structure's order."], "caution": "Some of these results are doubtful; see the notes after them.", "structure": {"origin_choice": 2, "cell": {"a": 3.499, "c": 33.213}, "sites": [["Ti", "8e", 0, 0.25, 0.097], ["Cu", "8e", 0, 0.25, 0.2797], ["Cu", "8e", 0, 0.25, 0.7773], ["P", "8e", 0, 0.25, 0.172]], "relaxed_in": "r²SCAN", "starting_structure": "a calculated one from the Materials Project"}, "values": {"sites": {"Ti": {"Vzz_1e21_V_per_m2": -1.99, "asymmetry": 0.05, "isotope": "49Ti", "quadrupole_coupling_size_MHz": 11.9, "highest_NQR_line_MHz": 2.55}, "Cu1": {"Vzz_1e21_V_per_m2": -1.73, "asymmetry": 0.39, "Vzz_axis": "at right angles to c", "isotope": "63Cu", "quadrupole_coupling_size_MHz": 9.19, "highest_NQR_line_MHz": 4.71}, "Cu2": {"Vzz_1e21_V_per_m2": -1.53, "asymmetry": 0.33, "Vzz_axis": "at right angles to c", "isotope": "63Cu", "quadrupole_coupling_size_MHz": 8.15, "highest_NQR_line_MHz": 4.15}, "P": {"Vzz_1e21_V_per_m2": 2.01, "asymmetry": 0.03}}}, "ground_state": {"method": "r²SCAN", "program": "dft", "energy_above_hull_meV_per_atom": 27, "magnetic_order": "none"}, "notes_on_the_results": {"notes": ["By Löwdin's projections, Cu1's d orbitals hold 9.75 electrons, and dxy + dx²−y² − (dxz + dyz)/2 − dz² is −0.03, with z along the axis of Vzz; Cu2's d orbitals hold 9.75 electrons, and dxy + dx²−y² − (dxz + dyz)/2 − dz² is −0.03, with z along the axis of Vzz. These counts move charge from anions to cations, so they compare only between sites with like neighbours, and to about 0.03 electron. A positive imbalance makes Vzz more positive, but uneven p orbitals, which aren't counted, often outweigh it.", "At Ti and P, a coarser mesh of k-points may change the gradient by up to a quarter, or by 0.04 × 10²¹ V/m² where it is small."]}, "run_times": {"this_property": ["r²SCAN single point with electric field gradients (16 atoms, 900 k-points): 14 s on 16 vCPUs (AMD EPYC).", "r²SCAN single point with electric field gradients (16 atoms, 400 k-points): 24 s on 4 vCPUs (AMD EPYC).", "r²SCAN single point (16 atoms, 400 k-points): 38 s on 4 vCPUs (AMD EPYC).", "Together these used 7.9 vCPU-minutes."]}}